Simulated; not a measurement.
{"formula": "ZnCoF5", "space_group": "P-1", "property": "relaxed structure and formation energy", "method": {"name": "r²SCAN+U (U = 2.3 eV on Co)", "program": "dft", "known_error": "On oxides and halides with a U in our tests, it missed measured formation enthalpies by 0.03 eV per atom and volumes by 1% on average. Its competing phases and elements may have used any of our builds. Put on one zero, their energies agreed within 0.13 meV per atom in nine of ten, but about one magnetic run in fifty ended in another state."}, "notes": ["A learned potential took the relaxation's first steps, and DFT finished it. No distortion of lower symmetry was looked for, except any that an order of spins or orbitals brings, so the crystal may be unstable against one.", "The hull is built from a list of measured and predicted phases of these elements, in the same method. Most of those were relaxed by a learned potential and then loosely by DFT, which in a few left the potential's cell as it was.", "The energies of the metals with a U, and of O₂, F₂ and Cl₂, each have a shift that is fitted to measured formation enthalpies.", "In our tests on fluorides of Cr and Co, the method favoured the metal's higher valence by about 0.2 eV per metal atom, which bears on the energy above the hull.", "A label such as Co1 counts that element's sites, in the structure's order.", "The formation energy is relative to hcp Zn, Co's fitted energy and F₂'s fitted energy.", "The relaxed crystal is itself among the listed phases, one from the Materials Project.", "Its gap is called direct or indirect in the zone of the magnetic cell, which is twice as large as the crystal's primitive cell and folds its bands.", "In our tests on five chlorides and bromides, the gap in r²SCAN with a U was up to 1.5 eV too narrow. We have tested no fluoride, whose gap may be several eV too narrow.", "r²SCAN+U can choose the wrong magnetic order, or give one to a crystal that really has none."], "caution": "Some of these results are doubtful; see the notes after them.", "structure": {"cell": {"a": 5.132, "b": 5.308, "c": 7.204, "alpha": 109.78, "beta": 96.46, "gamma": 107.99}, "sites": [["Zn", "2i", 0.4652, 0.2374, 0.7644], ["Co", "1a", 0, 0, 0], ["Co", "1g", 0, 0.5, 0.5], ["F", "2i", 0.1142, 0.8728, 0.7407], ["F", "2i", 0.1798, 0.3608, 0.6521], ["F", "2i", 0.2717, 0.9059, 0.1204], ["F", "2i", 0.292, 0.3539, 0.0372], ["F", "2i", 0.3482, 0.7125, 0.4508]], "relaxed_in": "r²SCAN+U (U = 2.3 eV on Co)", "before_relaxation": {"source": "a calculated one from the Alexandria database", "space_group": "P-1", "cell": {"a": 5.227, "b": 5.371, "c": 7.327, "alpha": 109.68, "beta": 96.34, "gamma": 108.06}, "sites": [["Zn", "2i", 0.467, 0.2375, 0.7661], ["Co", "1a", 0, 0, 0], ["Co", "1g", 0, 0.5, 0.5], ["F", "2i", 0.1169, 0.8707, 0.7429], ["F", "2i", 0.1918, 0.3631, 0.6425], ["F", "2i", 0.2703, 0.9126, 0.1218], ["F", "2i", 0.2867, 0.3533, 0.031], ["F", "2i", 0.336, 0.7162, 0.4449]]}}, "values": {"formation_energy_eV_per_atom": -2.302, "energy_above_hull_meV_per_atom": 33, "band_gap_eV": 1.95, "gap_is_direct": true, "least_direct_gap_eV": 1.95, "density_g_per_cm3": 4.27, "volume_Å3_per_atom": 12.17, "magnetic_order": "antiferromagnetic", "kind_of_order_is_decided_in_this_method": true, "net_moment_μB_per_formula_unit": 0.0, "dimensions_of_bonding": 3, "is_polar": false, "nearest_neighbours_Å": {"Co–F": 1.83, "Zn–F": 1.96}, "neighbours": {"Zn": "6 F at 1.96 to 2.22 Å", "Co1 and Co2": "6 F at 1.83 to 2.00 Å [CoF₆ octahedron, angles 80 to 100°]", "F1": "2 Co at 1.98 and 2.00 Å and 1 Zn at 2.14 Å", "F2, F3 and F5": "1 Co at 1.83 to 1.94 Å and 1 Zn at 1.96 to 1.98 Å (Co–F–Zn 143 to 174°)", "F4": "1 Co at 1.92 Å and 2 Zn at 2.03 and 2.22 Å"}, "shortest_distances_of_other_pairs_Å": {"Zn–Co": 3.27, "Zn–Zn": 3.48, "Co–Co": 3.68}, "lowest_mixture_of_other_formulas": [{"formula": "CoF3", "space_group": "C2/c", "share_of_atoms": 0.571, "formation_energy_eV_per_atom": -2.131}, {"formula": "ZnF2", "space_group": "P4_2/mnm", "share_of_atoms": 0.429, "formation_energy_eV_per_atom": -2.605, "structure_is_from": "the Materials Project"}], "energy_above_that_mixture_meV_per_atom": 33}, "notes_on_the_results": {"notes": ["Through its 6 F, Zn shares edges with 1 Zn and 1 Co, and corners with 5 Co. Through its 6 F, Co1 shares edges with 2 Zn, and corners with 4 Zn and 2 Co (Co–F–Co 135°). Through its 6 F, Co2 shares corners with 6 Zn and 2 Co (Co–F–Co 135°).", "Another structure of this formula, one from the Materials Project in space group C2/c, is level with the crystal, and has nearly the same volume.", "Occupations of the d shells' natural orbitals, out of 1 for each spin, with U = 2.3 eV on Co: Co1, majority 1.00 × 2, 0.99 × 3 and minority 1.00, 0.30, 0.18, 0.13, 0.12; Co2, majority 1.00 × 2, 0.99 × 3 and minority 1.00, 0.30, 0.17, 0.13, 0.12.", "The electrons with a U may settle in several states, and this is the lowest that a search found in this cell."]}, "run_times": {"relaxation_and_ground_state": ["The learned potential PET-OMat, first guess at the structure, which DFT may not use (14 atoms): 11 s on 4 vCPUs (AMD EPYC).", "r²SCAN+U single point, 6 runs (14 atoms, 60 k-points): from 9 s (light settings) to 33 s (spin-polarised) on 4 vCPUs (AMD EPYC), summing to 2.1 min.", "r²SCAN+U single point, 19 runs (spin-polarised): from 6 s (28 atoms, 18 k-points, light settings) to 37 s (28 atoms, 120 k-points) on 16 vCPUs (AMD EPYC), summing to 4.7 min.", "r²SCAN+U search for the lowest filling of the orbitals, 3 runs (spin-polarised, light settings): from 24 s (28 atoms, 8 k-points) to 56 s (14 atoms, 18 k-points) on 4 vCPUs (AMD EPYC), summing to 1.9 min.", "r²SCAN+U relaxation, 5 runs (14 atoms): from 6 s (60 k-points, 2 steps) to 40 s (120 k-points, spin-polarised, 8 steps) on 16 vCPUs (AMD EPYC), summing to 97 s.", "r²SCAN+U single point with band energies, 2 runs (28 atoms, 120 k-points, spin-polarised): 31 s (bands at 14 k-points) and 50 s (bands at 115 k-points) on 16 vCPUs (AMD EPYC).", "Together these used 2.3 vCPU-hours."]}}